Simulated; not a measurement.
{"material": "HfO2 with Al on 6.25% of the cation sites and P on 6.25% of the cation sites, stress-free", "wanted": "its permittivity, stiffness and piezoelectric constants", "series": ["HfO2 with 2 Al on cation sites and 2 X on cation sites, in a cell of 32 formula units, stress-free: the element X changes", "Fluorite oxides with 2 Al on cation sites and 2 P on cation sites, in a cell of 32 formula units, stress-free: the host changes", "HfO2 with n Al on cation sites and n P on cation sites, in a cell of 32 formula units, stress-free: the number n changes", "HfO2 with 2 X on cation sites and 2 P on cation sites, in a cell of 32 formula units, stress-free: the element X changes"], "method": "Plane-wave PAW DFT in our DFT code, at 0 K, in a neutral periodic cell of 32 formula units, Hf28Al2P2O64, with a smooth cutoff centred at 570 eV (510 in HSE06). Structures were searched with the learned potential PET-MAD, and relaxed on the forces of r²SCAN+rVV10. The cations are in one fixed quasi-random arrangement. The search for the tetragonal phase leans against forms in which Hf and Zr lose their eighth bond, so such a form can lie lower. The cell's edges are relaxed and its angles held, but for the monoclinic one. Values in r²SCAN, PBEsol, LDA and HSE06 are each relaxed again in that functional, on its own lattice. Gaps are between the last filled and the first empty level on four k-points that include Γ, after a search for lower electronic states. Optical permittivities and Born charges are by perturbation theory, on k-points that our DFT code refines. The ions' harmonic response, the stiffness and the Berry phases are by finite differences on the k-point (¼, ¼, ¼), and in HSE06 on those four points.", "definitions": "Permittivities are relative and at fixed strain, stiffnesses are at fixed field, and piezoelectric constants are the proper ones. All are those of one domain, with no part from moving walls, hopping defects or a change of phase. Axes 1, 2 and 3 are x, y and z, which lie along or near each cell's a, b and c. In the polar phase a is the long axis, and c points along the polarisation as counted from the fluorite structure. The tetragonal phase has a cell like the fluorite's, and its fourfold axis is that of its largest shift, which is usually a. d33f is along c, with the plane across it clamped. A mean is a third of the trace. The effective polar frequency is that at which one vibration with all the Born charges' strength would give the ions' part of the permittivity. The shifts are means along axis 3, for a field or a strain along it, and linearity is tested only there. Coordinations are Hoppe's effective ones.", "known_errors": ["Mean errors of r²SCAN+rVV10 against measurements at room temperature, with marks that were set beforehand: monoclinic and polar fluorites' static permittivity, 17% on 4 values (mark 25%); bulk yttria-stabilised zirconia's static permittivity, 21% on 4 values (mark 20%) and 44% on 1 change with doping, which misses; doped tetragonal and cubic films' static permittivity, 41% on 6 values (mark 25%), which misses; yttria-stabilised zirconia's optical permittivity, 9% on 1 value (mark 10%).", "For HfO2 and its alloys alone, the sizes were off by these amounts: static permittivity −31 to +145% (8 values).", "For ZrO2 and its alloys alone, the sizes were off by these amounts: static permittivity −11 to +27% (6 values); optical permittivity +9% (1 value).", "Laboratories differ by up to about half on these permittivities. Stiffnesses, piezoelectric constants, strained films and uncompensated vacancies weren't checked against measurements.", "Against denser k-meshes, in one or two doped cells, the semilocal permittivities, stiffnesses and e33 moved by 0.2% at most, and the shears' e by under 2%, but the one k-point splits tetragonal HfO2's two equal principal values by up to 6%.", "In 16 polar cells VASP, along our DFT code's patterns of shifts, differed on average by 2.9% in the ions' part of ε33, 3.7% in e33 and 0.6% in C33.", "In 3 doped hafnias, the standard deviation between two or three quasi-random arrangements was 0 to 2% in the monoclinic phase's mean static permittivity, 1 to 5% in the polar one's, 18 to 39% in the tetragonal one's and 7 to 43% in e33.", "In 5 doped zirconias, the standard deviation between two or three quasi-random arrangements was 0 to 1% in the monoclinic phase's mean static permittivity, 1 to 10% in the polar one's, 2 to 7% in the tetragonal one's and 3 to 32% in e33."], "doubts": ["Some of these results are doubtful; see the notes after them."], "phases": {"polar orthorhombic (Pca2₁)": {"not_found": "It distorted past our own limits for counting it as that phase, or changed its variant. It ended 0.32 Å rms from the pure polar phase, with 5 atoms over 0.7 Å from its sites, and 20% of the way to the Pbcn phase."}, "tetragonal (P4₂/nmc)": {"mean_static_permittivity": {"r²SCAN+rVV10": 26.4, "r²SCAN": 27.3, "PBEsol": 28.8, "LDA": 28.5, "HSE06": 26.6}, "static_permittivity's_principal_values": {"r²SCAN+rVV10": [18.8, 28.3, 32.0], "r²SCAN": [19.3, 29.1, 33.3], "PBEsol": [20.1, 30.2, 36.1], "LDA": [19.0, 29.2, 37.1], "HSE06": [19.4, 27.6, 32.9]}, "mean_optical_permittivity": {"r²SCAN+rVV10": 4.52, "r²SCAN": 4.5, "PBEsol": 4.9, "LDA": 4.92, "HSE06": 4.24}, "Hill_bulk_and_shear_moduli_GPa": {"r²SCAN+rVV10": [215, 62]}, "gap_eV": {"r²SCAN+rVV10": 4.93, "r²SCAN": 4.96, "PBEsol": 4.36, "LDA": 4.3, "HSE06": 6.13}, "lattice_constants_A": {"r²SCAN+rVV10": [5.18, 5.046, 5.014], "r²SCAN": [5.2, 5.058, 5.025], "PBEsol": [5.176, 5.049, 5.014], "LDA": [5.121, 5.006, 4.973], "HSE06": [5.197, 5.059, 5.028]}, "share_of_Hf_and_Zr_with_eight_bonds_of_those_that_vacancies_allow": {"r²SCAN+rVV10": 0.5, "r²SCAN": 0.5, "PBEsol": 0.5, "LDA": 0.5, "HSE06": 0.5}, "what_explains_them_in_r²SCAN+rVV10": {"volume_per_cation_site_A3": 32.77, "density_g_per_cm3": 9.72, "by_element": {"Al": {"coordination": 4.9, "bond_A": 1.869, "bader_charge_e": 2.59, "mean_born_charge_e": 3.19, "shift_against_O_pm_per_MV_per_cm": 0.88}, "Hf": {"coordination": 6.5, "bond_A": 2.122, "bader_charge_e": 2.74, "mean_born_charge_e": 5.18, "shift_against_O_pm_per_MV_per_cm": 1.24}, "P": {"coordination": 4.0, "bond_A": 1.56, "bader_charge_e": 3.87, "mean_born_charge_e": 4.1, "shift_against_O_pm_per_MV_per_cm": -0.42}, "O": {"coordination": 2.9, "bond_A": 2.029, "bader_charge_e": -1.4, "mean_born_charge_e": -2.49}}, "largest_shear_stress_that_the_held_shape_leaves_GPa": 0.6, "anions'_mean_tetragonal_shift_along_a_b_c_A": [0.33, 0.07, 0.01], "effective_polar_frequency_per_cm": 266, "ions'_part_of_the_permittivity_33": {"linear": 27.1, "between fields of ±1 MV/cm": 27.2}}}, "monoclinic (P2₁/c)": {"mean_static_permittivity": {"r²SCAN+rVV10": 16.6, "r²SCAN": 17.0, "PBEsol": 17.4, "LDA": 16.5, "HSE06": 16.6}, "static_permittivity's_principal_values": {"r²SCAN+rVV10": [14.1, 16.5, 19.1], "r²SCAN": [14.5, 16.8, 19.7], "PBEsol": [14.9, 17.2, 20.0], "LDA": [14.1, 16.5, 18.8], "HSE06": [14.3, 16.4, 19.2]}, "mean_optical_permittivity": {"r²SCAN+rVV10": 4.36, "r²SCAN": 4.33, "PBEsol": 4.72, "LDA": 4.74, "HSE06": 4.08}, "Hill_bulk_and_shear_moduli_GPa": {"r²SCAN+rVV10": [201, 90]}, "gap_eV": {"r²SCAN+rVV10": 4.57, "r²SCAN": 4.59, "PBEsol": 3.99, "LDA": 3.95, "HSE06": 5.76}, "lattice_constants_A": {"r²SCAN+rVV10": [5.306, 5.132, 5.103], "r²SCAN": [5.324, 5.149, 5.113], "PBEsol": [5.304, 5.132, 5.111], "LDA": [5.25, 5.082, 5.074], "HSE06": [5.326, 5.159, 5.112]}, "what_explains_them_in_r²SCAN+rVV10": {"angles_deg": [90.0, 90.0, 100.4], "volume_per_cation_site_A3": 34.16, "density_g_per_cm3": 9.323, "by_element": {"Al": {"coordination": 5.3, "bond_A": 1.917, "bader_charge_e": 2.59, "mean_born_charge_e": 3.36, "shift_against_O_pm_per_MV_per_cm": 0.54}, "Hf": {"coordination": 6.5, "bond_A": 2.115, "bader_charge_e": 2.72, "mean_born_charge_e": 5.07, "shift_against_O_pm_per_MV_per_cm": 0.52}, "P": {"coordination": 4.0, "bond_A": 1.55, "bader_charge_e": 3.87, "mean_born_charge_e": 4.06, "shift_against_O_pm_per_MV_per_cm": 0.05}, "O": {"coordination": 3.0, "bond_A": 2.028, "bader_charge_e": -1.39, "mean_born_charge_e": -2.45}}, "largest_shear_stress_that_the_held_shape_leaves_GPa": 1.8, "effective_polar_frequency_per_cm": 349, "ions'_part_of_the_permittivity_33": {"linear": 12.4, "between fields of ±1 MV/cm": 12.4}}}}, "changes": {"from": "HfO2, stress-free", "the tetragonal phase's mean static permittivity": {"r²SCAN+rVV10": -53.2, "r²SCAN": -94.8, "PBEsol": -56.6, "LDA": -27.7, "HSE06": -54.7, "methods_agree_on_the_sign": "yes"}, "the monoclinic phase's mean static permittivity": {"r²SCAN+rVV10": -0.7, "r²SCAN": -0.6, "PBEsol": -0.8, "LDA": -1.0, "HSE06": -0.4, "methods_agree_on_the_sign": "yes"}}, "r²SCAN+rVV10_structure_of_the_tetragonal_phase": {"cell_A": [[10.36, 0.0, 0.0], [0.0, 10.092, 0.0], [0.0, 0.0, 10.028]], "fractional_positions": {"Al": "0.0156 0.9948 0.0112; 0.5757 0.4610 0.4802", "Hf": "0.0142 0.0239 0.4817; 0.9900 0.2307 0.2246; 0.0034 0.2526 0.7431; 0.0075 0.4800 0.0053; 0.0015 0.5028 0.4862; 0.9814 0.7584 0.2545; 0.9925 0.7567 0.7561; 0.2642 0.0154 0.2488; 0.2371 0.9988 0.7447; 0.2386 0.2298 0.9914; 0.2730 0.2717 0.5089; 0.2335 0.5147 0.7511; 0.2427 0.7455 0.0063; 0.2291 0.7657 0.4932; 0.4972 0.0027 0.0015; 0.4920 0.9948 0.5065; 0.5072 0.2566 0.2642; 0.4862 0.2672 0.7635; 0.4915 0.5163 0.0062; 0.5065 0.7425 0.2644; 0.7412 0.9953 0.2520; 0.7623 0.0079 0.7746; 0.7219 0.2572 0.9939; 0.7472 0.2167 0.5150; 0.7602 0.4967 0.2375; 0.7628 0.4928 0.7320; 0.7505 0.7570 0.9941; 0.7515 0.7462 0.5150", "P": "0.2653 0.5209 0.2624; 0.4810 0.7465 0.7478", "O": "0.1337 0.0971 0.1207; 0.1160 0.1643 0.3714; 0.1512 0.1384 0.6247; 0.0916 0.1086 0.8785; 0.1099 0.3435 0.1071; 0.1951 0.4289 0.3622; 0.1105 0.3823 0.6039; 0.1503 0.3582 0.8577; 0.1755 0.5958 0.1605; 0.0805 0.6627 0.3977; 0.1428 0.6429 0.6336; 0.0868 0.6218 0.8908; 0.0793 0.8426 0.0982; 0.1394 0.9004 0.3578; 0.0813 0.8838 0.6118; 0.1616 0.8503 0.8493; 0.3872 0.1573 0.1298; 0.3620 0.1283 0.3814; 0.4085 0.1457 0.6229; 0.3495 0.1031 0.8732; 0.3636 0.4389 0.1810; 0.4408 0.3631 0.4244; 0.3520 0.3859 0.6635; 0.4017 0.3445 0.9309; 0.4171 0.6830 0.1007; 0.3306 0.6311 0.3507; 0.3838 0.6646 0.6641; 0.3247 0.5833 0.9093; 0.3285 0.9161 0.0840; 0.3892 0.8734 0.3590; 0.3253 0.9131 0.5904; 0.4113 0.8474 0.8435; 0.6390 0.1279 0.1244; 0.6061 0.1163 0.3763; 0.6539 0.0691 0.6160; 0.5974 0.1376 0.8714; 0.6003 0.3779 0.1297; 0.6851 0.3584 0.3755; 0.6164 0.3423 0.6251; 0.6399 0.4047 0.8757; 0.6560 0.6178 0.0974; 0.5894 0.5827 0.3439; 0.6546 0.5832 0.5856; 0.5639 0.6548 0.8393; 0.5817 0.8922 0.1506; 0.6380 0.8622 0.3968; 0.5640 0.8272 0.6470; 0.6538 0.9042 0.9071; 0.8932 0.0834 0.1166; 0.8604 0.1348 0.3653; 0.8996 0.1114 0.6232; 0.8424 0.1713 0.8569; 0.8548 0.3556 0.1038; 0.9348 0.3977 0.3327; 0.8628 0.3628 0.6035; 0.9115 0.4067 0.8473; 0.9119 0.6071 0.1247; 0.8368 0.6332 0.3681; 0.9002 0.6182 0.6201; 0.8297 0.6476 0.8537; 0.8218 0.8396 0.1589; 0.8901 0.8864 0.3946; 0.8278 0.8527 0.6633; 0.9103 0.8989 0.8971"}}, "notes_on_the_results": {"doubts": ["In every method the tetragonal cell has distorted with the cell's own period, and only 50% of the Hf and Zr that could have eight bonds keep them. That can halve its permittivity."]}, "run_times": ["one phase's search with PET-MAD, and its r²SCAN+rVV10 relaxations in our DFT code, 6 runs (96 atoms): 342 to 662 s each on 8 vCPUs (AMD EPYC, Intel Xeon).", "r²SCAN+rVV10 relaxations and responses to fields and strains, for 2 phases, in our DFT code (96 atoms): 4,045 s on 16 vCPUs (Intel Xeon).", "the phases relaxed again in r²SCAN, in our DFT code, with steps from PET-MAD (96 atoms): 213 s on 8 vCPUs (Intel Xeon).", "r²SCAN relaxations and responses to fields and strains, for 2 phases, in our DFT code (96 atoms): 3,064 s on 16 vCPUs (Intel Xeon).", "the phases relaxed again in PBEsol, in our DFT code, with steps from PET-MAD (96 atoms): 87 s on 8 vCPUs (Intel Xeon).", "PBEsol relaxations and responses to fields and strains, for 2 phases, in our DFT code (96 atoms): 2,035 s on 16 vCPUs (Intel Xeon).", "the phases relaxed again in LDA, in our DFT code, with steps from PET-MAD (96 atoms): 109 s on 8 vCPUs (Intel Xeon).", "LDA relaxations and responses to fields and strains, for 2 phases, in our DFT code (96 atoms): 1,235 s on 16 vCPUs (Intel Xeon).", "HSE06 relaxations and responses to fields and strains, for 2 phases, in our DFT code (96 atoms): 17,257 s on 16 vCPUs (Intel Xeon)."]}